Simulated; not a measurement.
{"formula": "WMoO4", "space_group": "P-1", "property": "surface energy and work function", "of": {"face": "(0 1 -1)", "termination": "2 O, with WMo at 0.78 Å beneath it as cut"}, "method": {"name": "r²SCAN on a slab", "program": "dft", "known_error": "In our r²SCAN tests on four faces of Fe and Ni, work functions were 0.25 to 1.0 eV too low, and Fe's mean surface energy matched measurement; other magnets' are untested."}, "notes": ["Those differ slightly, which adds to the error of any difference between the runs, and can by itself fail a check.", "The slab was started in the crystal's magnetic order, and no other was tried at the face.", "The surface stress is rough: in our test on one face of a metal, it went from 0.8 to 1.9 N/m with the mesh and the thickness.", "The moments are sizes, for each element's outermost atoms, however deep those lie. Each is within a sphere whose radius is about 0.4 of its atom's shortest bond, so a change in that bond at the face changes the value by that alone.", "The cut breaks 7.2 Mo–O (2.11 Å) and 7.2 W–O (2.05 Å) bonds per nm², for the two new faces together.", "In r²SCAN+U (U = 3 eV on W and 2.7 eV on Mo) the crystal has a gap of 0.43 eV. Here it's relaxed and cut without the U, which our slabs keep only for closed shells, or for magnets with a clear gap. The slab's d or f electrons may still have settled in other orbitals than the crystal's, which isn't checked directly.", "The slab's atoms weren't shaken in DFT, so any distortion that orders the orbitals at the face may have been missed. In our tests with a U on six faces whose ions have a choice of orbitals, shaking lowered two surface energies, by 12 and 23%.", "The slab is bare and stoichiometric. A learned potential (PET-OMat) chose its cut and starting positions, from which r²SCAN relaxed it. A reconstruction may have been missed, and no other thickness was tried.", "The values leave out spin–orbit coupling.", "The remaining notes are on the crystal's structure and ground state.", "Without a U, r²SCAN can turn an insulating oxide or halide with moments into a metal.", "r²SCAN can give a metal moments that are too large, or that the real one lacks, and can choose the wrong order."], "caution": "Some of these results are doubtful; see the notes after them.", "structure": {"cell": {"a": 4.885, "b": 5.565, "c": 5.601, "alpha": 119.15, "beta": 90.15, "gamma": 90.21}, "sites": [["W", "2i", 0.0091, 0.0168, 0.2836], ["Mo", "2i", 0.4932, 0.5142, 0.7866], ["O", "2i", 0.193, 0.8034, 0.9106], ["O", "2i", 0.2171, 0.77, 0.3801], ["O", "2i", 0.2793, 0.2629, 0.8765], ["O", "2i", 0.2973, 0.2953, 0.4051]], "relaxed_in": "r²SCAN", "starting_structure": "a calculated one from the Alexandria database", "slab": {"atoms": 48, "thickness_A": 19.3, "surface_cell": {"a": 4.89, "b": 5.65, "gamma": 90.3}}}, "values": {"surface_energy_J_per_m2": 1.54, "work_function_eV": 4.06, "tensile_surface_stress_averaged_over_directions_N_per_m": -0.2, "outer_atoms_move_out_from_slab_middle_A": {"O": -0.07}, "moment_within_spheres_of_topmost_atoms_μB": {"Mo": 0.44}, "their_moment_within_spheres_in_the_crystal_μB": {"Mo": 0.5}}, "ground_state": {"method": "r²SCAN", "program": "dft", "energy_above_hull_meV_per_atom": 0, "magnetic_order": "antiferromagnetic"}, "notes_on_the_results": {"notes": ["The final run leaves forces of up to 0.39 eV/Å, so the slab isn't fully relaxed.", "The remaining notes are on the crystal's structure and ground state.", "The crystal's relaxation began in space group Cmmm with 6 atoms in the primitive cell, and didn't keep that symmetry.", "Against the structure on which the magnetic orders were first compared, the lowest one's relaxation strains the crystal by up to 1.1% and shifts atoms by up to 0.18 Å."]}, "run_times": {"this_property": ["The learned potential PET-OMat, first guess at the structure, which DFT may not use (24 atoms): 10 s on 4 vCPUs (AMD EPYC).", "The learned potential PET-OMat, screening and relaxations of candidate slabs, 3 runs (at most 96 atoms): from 1.7 min (1 face) to 8.6 min (12 faces) on 16 vCPUs (AMD EPYC), summing to 13 min.", "r²SCAN relaxation in a fixed cell (48 atoms, 56 k-points, spin-polarised, cell with vacuum, 10 steps): 30 min on 16 vCPUs (AMD EPYC).", "r²SCAN single point, 5 runs (spin-polarised): from 92 s (24 atoms, 840 k-points) to 4.2 min (72 atoms, 60 k-points, cell with vacuum) on 16 vCPUs (AMD EPYC), summing to 13 min.", "r²SCAN relaxation in a fixed cell, 2 runs (72 atoms, spin-polarised, cell with vacuum, 10 steps): 7.0 min (32 k-points) and 9.8 min (28 k-points) on 16 vCPUs (AMD EPYC).", "r²SCAN single point (72 atoms, 60 k-points, spin-polarised, cell with vacuum): 1.9 h on 16 vCPUs (AMD EPYC).", "Together these used 51 vCPU-hours.", "These runs were for 3 cuts of its faces together."]}}